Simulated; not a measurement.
{"formula": "SnGeO4", "space_group": "I4_1md", "property": "point defect", "of": {"defect": "interstitial H"}, "method": {"name": "r²SCAN supercell at one k-point, searched from several starting structures in PBEsol, corrected for its size, and set against HSE06's band edges", "program": "VASP 6.6.1, with our DFT code for the band edges and the permittivity, and pydefect 0.10.1 for the correction", "known_error": "Hydrogen's levels were 0.07 eV from measured ones on average in eight semiconductors, though in wide gaps it came out deep where a shallow state is also seen; formation energies were 0.5 eV off for Schottky and Frenkel pairs, nearly all in halides, and a like calculation of neutral oxygen vacancies was 0.8 eV off."}, "notes": ["Charges from +1 to −1 were calculated, in a supercell of 96 atoms whose images lie 11.0 Å apart. There, at one mean-value k-point, away from Γ, VASP relaxed eleven defect structures with PBEsol, and then, with r²SCAN, the best at each charge that the defect held. A relaxation stops, often at its first step in the second functional, once it is predicted to gain under 4 meV more in the first or 8 meV in the second, and that gain is counted. One that runs out of steps may have up to 50 meV left. The size correction (after Kumagai and Oba) uses a static permittivity of 10.1 to 17.8 by axis.", "Only its likeliest places were calculated, so a lower one may have been missed. Only the nearest neighbours are listed, so longer bonds may be left out. HSE06 often makes so wide a gap too narrow, by a few tenths of an eV or, in the widest, by over 2 eV, so levels may lie further from one edge or both than is given, and one just inside the true gap may be missed. The edges' error also passes into the formation energies of charged states, and of those with a shallow or localised carrier.", "The remaining notes are on the crystal's structure and ground state.", "The gap of an oxide of Zn, Cd, In or tetravalent Sn in r²SCAN is often half the real one."], "structure": {"cell": {"a": 6.506, "c": 6.074}, "sites": [["Sn", "4a", 0, 0, 0], ["Ge", "4a", 0, 0, 0.497], ["O", "8b", 0, 0.1902, 0.2671], ["O", "8b", 0, 0.1944, 0.7327]], "relaxed_in": "r²SCAN", "starting_structure": "a calculated one from the Alexandria database"}, "values": {"host_band_gap_eV": 3.06, "stable_charges": [1, 0], "transition_levels": [{"charges": "+1/0", "above_valence_band_eV": 3.04, "below_conduction_band_eV": 0.01, "kind": "shallow donor"}], "formation_energy_with_fermi_level_at_valence_band_top_eV": {"+1": -1.8, "0": 1.24}, "formation_energy_with_fermi_level_in_mid_gap_eV": -0.27, "growth_for_these_energies": {"favours_the_defect": "most", "chemical_potentials_from_elements_at_0_K_eV": {"H": -0.71}, "in_equilibrium_with": ["H₂ gas at 1000 K and 1 bar"]}}, "ground_state": {"method": "r²SCAN", "program": "our DFT code", "energy_above_hull_meV_per_atom": 50, "magnetic_order": "none"}, "notes_on_the_results": {"notes": ["Aligned by the mean electrostatic potential, HSE06's valence-band top lies 0.91 eV below r²SCAN's, and its conduction-band bottom 0.25 eV above r²SCAN's, whose gap is 1.90 eV with the supercell's settings. These values leave out spin–orbit coupling, which hardly changes the ground state's gap. Unless it is said below, a deep level stays put while those edges move, so its depth changes by that edge's shift.", "The level (+1/0) is shallow: no deeper state of its electron was found by a search that began in PBEsol, and a hydrogen-like model with a calculated band mass of 0.24 free-electron masses binds it by roughly 0.015 eV.", "At a charge of +1, it has 1 O at 1.00 Å.", "H₂ is taken as no richer than at 1000 K and 1 bar, and all else is at 0 K. Steam and hydrogen's other gaseous compounds are counted only as solids at 0 K, so in a crystal that hydrogen reduces easily the true formation energy is higher. With the Fermi level less than 1.80 eV above the valence-band top its energy is below zero, so it would form until it had pushed the Fermi level back."]}, "run_times": {"this_property": ["Our DFT code, r²SCAN single point (12 atoms, 4×4×4 k-mesh): 8 s on 4 vCPUs (AMD EPYC).", "Our DFT code, HSE06 single point (12 atoms, 4×4×4 k-mesh): 16 s on 16 vCPUs (AMD EPYC).", "Our DFT code, r²SCAN single point with band energies (12 atoms, 192 k-points, bands at 4 k-points): 11 s on 4 vCPUs (AMD EPYC).", "Our DFT code, r²SCAN DFPT Γ-point phonons, permittivity and Born charges with their ground state (12 atoms, 5×5×5 k-mesh, further k-points of its own for the field's response): 35 s on 16 vCPUs (AMD EPYC).", "pydefect, finite-size charge corrections, 13 runs: 2 to 3 s each on 4 vCPUs (Intel Xeon), summing to 29 s.", "Its runs, timed or not, include those on the perfect crystal, and any on an element, but not those behind its hull of competing phases."]}}